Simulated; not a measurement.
{"series": "Atoms on a site of Mo, beside F on a site of Se, in monolayer MoSe₂", "what_changes": "what is put in", "about": "These values are gathered from the members' own records, and the series may have further members that aren't given here. A pair of members is compared in the methods that have both. The methods disagree on it if two put it in opposite orders, each by more than any stated margin, and it's otherwise too close to tell if one is within that margin. Signs are counted likewise. A percentage is null where the mean size is within the margin. Agreement between methods doesn't show that they're right.", "quantities": [{"quantity": "the neutral defect's formation energy, with every element from its own phase, in eV", "methods_and_checks": ["Plane-wave DFT, of single defects or pairs in free-standing monolayers, in cells of 72 to 252 sites at Γ, with no spin–orbit coupling. Each charge's lowest shape and spin was searched for, and charged cells are corrected to a lone defect. HSE06, r²SCAN+rVV10 and rev-vdW-DF2 are relaxed on their own lattices. The screened hybrid, whose exact exchange follows the sheet's screening, is a single point on HSE06's structure. X_Y is X on a site of Y, v a vacancy, ad an adatom and i an interstitial. The levels missed their lab check, by about 15% of the gap against 12 that were measured on substrates, and ordered those no better than chance. HSE06's type of doping was right in 24 of 26 cases. No formation energy was checked against a measurement."], "members": [{"member": "V_Mo–F_Se", "note": "Its reservoir is a metal that HSE06 suits poorly.", "HSE06": -1.78, "r²SCAN+rVV10": -2.11, "rev-vdW-DF2": -1.91}, {"member": "Nb_Mo–F_Se", "HSE06": -2.51, "r²SCAN+rVV10": -2.83, "rev-vdW-DF2": -2.53}, {"member": "Re_Mo–F_Se", "note": "Its reservoir is a metal that HSE06 suits poorly.", "HSE06": 0.74, "r²SCAN+rVV10": 0.49, "rev-vdW-DF2": 0.5}], "agreement": {"margin": 0.1, "all methods": {"on_each_member's_sign": {"agree": 3, "disagree": 0}, "on_each_pair's_order": {"agree": 3, "disagree": 0}}, "r²SCAN+rVV10 against HSE06": {"on_each_member's_sign": {"agree": 3, "disagree": 0}, "on_each_pair's_order": {"agree": 3, "disagree": 0}, "mean_difference": -0.3, "mean_absolute_difference_as_percent_of_the_mean_size": 17.9, "mean_absolute_difference_in_changes_between_members_as_percent_of_their_mean_size": 2.5}, "rev-vdW-DF2 against HSE06": {"on_each_member's_sign": {"agree": 3, "disagree": 0}, "on_each_pair's_order": {"agree": 3, "disagree": 0}, "mean_difference": -0.13, "mean_absolute_difference_as_percent_of_the_mean_size": 7.8, "mean_absolute_difference_in_changes_between_members_as_percent_of_their_mean_size": 6.8}}}, {"quantity": "the (+1/0) level, in eV above the middle of each method's own gap", "methods_and_checks": ["Plane-wave DFT, of single defects or pairs in free-standing monolayers, in cells of 72 to 252 sites at Γ, with no spin–orbit coupling. Each charge's lowest shape and spin was searched for, and charged cells are corrected to a lone defect. HSE06, r²SCAN+rVV10 and rev-vdW-DF2 are relaxed on their own lattices. The screened hybrid, whose exact exchange follows the sheet's screening, is a single point on HSE06's structure. X_Y is X on a site of Y, v a vacancy, ad an adatom and i an interstitial. The levels missed their lab check, by about 15% of the gap against 12 that were measured on substrates, and ordered those no better than chance. HSE06's type of doping was right in 24 of 26 cases. No formation energy was checked against a measurement."], "members": [{"member": "V_Mo–F_Se", "note": "HSE06's gap is 1.98 eV.", "HSE06": -1.06, "screened hybrid": -1.06, "r²SCAN+rVV10": -1.02}, {"member": "Nb_Mo–F_Se", "note": "HSE06's gap is 1.98 eV.", "HSE06": -1.2, "screened hybrid": -1.14}, {"member": "Re_Mo–F_Se", "note": "HSE06's gap is 1.98 eV.", "HSE06": -0.24, "screened hybrid": -0.18, "r²SCAN+rVV10": -0.19, "rev-vdW-DF2": -0.34}], "agreement": {"margin": 0.1, "all methods": {"on_each_member's_sign": {"agree": 3, "disagree": 0}, "on_each_pair's_order": {"agree": 2, "disagree": 0, "too_close_to_tell": 1}}, "screened hybrid against HSE06": {"on_each_member's_sign": {"agree": 3, "disagree": 0}, "on_each_pair's_order": {"agree": 2, "disagree": 0, "too_close_to_tell": 1}, "mean_difference": 0.04, "mean_absolute_difference_as_percent_of_the_mean_size": 4.8, "mean_absolute_difference_in_changes_between_members_as_percent_of_their_mean_size": 6.3}, "r²SCAN+rVV10 against HSE06": {"on_each_member's_sign": {"agree": 2, "disagree": 0}, "on_each_pair's_order": {"agree": 1, "disagree": 0}, "mean_difference": 0.045, "mean_absolute_difference_as_percent_of_the_mean_size": 6.9, "mean_absolute_difference_in_changes_between_members_as_percent_of_their_mean_size": 1.2}}}, {"quantity": "the (0/-1) level, in eV above the middle of each method's own gap", "methods_and_checks": ["Plane-wave DFT, of single defects or pairs in free-standing monolayers, in cells of 72 to 252 sites at Γ, with no spin–orbit coupling. Each charge's lowest shape and spin was searched for, and charged cells are corrected to a lone defect. HSE06, r²SCAN+rVV10 and rev-vdW-DF2 are relaxed on their own lattices. The screened hybrid, whose exact exchange follows the sheet's screening, is a single point on HSE06's structure. X_Y is X on a site of Y, v a vacancy, ad an adatom and i an interstitial. The levels missed their lab check, by about 15% of the gap against 12 that were measured on substrates, and ordered those no better than chance. HSE06's type of doping was right in 24 of 26 cases. No formation energy was checked against a measurement."], "members": [{"member": "V_Mo–F_Se", "note": "HSE06's gap is 1.98 eV.", "HSE06": 0.47, "screened hybrid": 0.67, "r²SCAN+rVV10": 0.73, "rev-vdW-DF2": 0.89}, {"member": "Nb_Mo–F_Se", "note": "HSE06's gap is 1.98 eV.", "HSE06": 0.71, "screened hybrid": 0.79, "r²SCAN+rVV10": 0.79, "rev-vdW-DF2": 0.83}, {"member": "Re_Mo–F_Se", "note": "HSE06's gap is 1.98 eV.", "HSE06": 0.98, "screened hybrid": 1.06, "r²SCAN+rVV10": 0.99}], "agreement": {"margin": 0.1, "all methods": {"on_each_member's_sign": {"agree": 3, "disagree": 0}, "on_each_pair's_order": {"agree": 2, "disagree": 0, "too_close_to_tell": 1}}, "screened hybrid against HSE06": {"on_each_member's_sign": {"agree": 3, "disagree": 0}, "on_each_pair's_order": {"agree": 3, "disagree": 0}, "mean_difference": 0.12, "mean_absolute_difference_as_percent_of_the_mean_size": 16.7, "mean_absolute_difference_in_changes_between_members_as_percent_of_their_mean_size": 23.5}, "r²SCAN+rVV10 against HSE06": {"on_each_member's_sign": {"agree": 3, "disagree": 0}, "on_each_pair's_order": {"agree": 2, "disagree": 0, "too_close_to_tell": 1}, "mean_difference": 0.117, "mean_absolute_difference_as_percent_of_the_mean_size": 16.2, "mean_absolute_difference_in_changes_between_members_as_percent_of_their_mean_size": 49.0}, "rev-vdW-DF2 against HSE06": {"on_each_member's_sign": {"agree": 2, "disagree": 0}, "on_each_pair's_order": {"agree": 0, "disagree": 0, "too_close_to_tell": 1}, "mean_difference": 0.27, "mean_absolute_difference_as_percent_of_the_mean_size": 45.8, "mean_absolute_difference_in_changes_between_members_as_percent_of_their_mean_size": 125.0}}}]}